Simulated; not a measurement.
{"formula": "LaNi3Ga4", "space_group": "P4/mmm", "property": "electric field gradients and quadrupole couplings", "method": {"name": "r²SCAN", "program": "our DFT code", "known_error": "In our tests on 74 crystals, 83 quadrupole couplings of various elements lay typically 10% from the measured ones, and within 25% four times in five, though small ones can be far off."}, "notes": ["The gradients are for atoms at rest. Vzz is the tensor's principal value of largest size. A coupling is the size of eQVzz/h, for the isotope's tabulated quadrupole moment Q (Stone, IAEA, INDC(NDS)-0833, 2021). A site's number counts its element's sites in the structure's order."], "caution": "Some of these results are doubtful; see the notes after them.", "structure": {"cell": {"a": 4.062, "c": 7.916}, "sites": [["La", "1a", 0, 0, 0], ["Ni", "1b", 0, 0, 0.5], ["Ni", "2h", 0.5, 0.5, 0.1525], ["Ga", "4i", 0, 0.5, 0.3292]], "relaxed_in": "r²SCAN", "starting_structure": "a calculated one from the Alexandria database"}, "values": {"sites": {"La": {"Vzz_1e21_V_per_m2": 9.25, "asymmetry": 0.0, "isotope": "139La", "quadrupole_coupling_size_MHz": 46.1, "highest_NQR_line_MHz": 9.87}, "Ni1": {"Vzz_1e21_V_per_m2": 0.35, "asymmetry": 0.0, "isotope": "61Ni", "quadrupole_coupling_size_MHz": 1.38, "highest_NQR_line_MHz": 0.69}, "Ni2": {"Vzz_1e21_V_per_m2": -2.63, "asymmetry": 0.0, "isotope": "61Ni", "quadrupole_coupling_size_MHz": 10.3, "highest_NQR_line_MHz": 5.14}, "Ga": {"Vzz_1e21_V_per_m2": 3.55, "asymmetry": 0.7, "Vzz_axis": "at right angles to c", "isotope": "69Ga", "quadrupole_coupling_size_MHz": 14.7, "highest_NQR_line_MHz": 7.92}}}, "ground_state": {"method": "r²SCAN", "program": "our DFT code", "energy_above_hull_meV_per_atom": 106, "magnetic_order": "none"}, "notes_on_the_results": {"notes": ["By Löwdin's projections, Ga's p orbital along the axis of Vzz holds 0.68 electrons, and the two across it 0.78 each on average. These counts move charge from anions to cations, so they compare only between sites with like neighbours, and to about 0.03 electron. In our tests an imbalance of under 0.2 electron followed the gradient poorly.", "The gradient at Ni1 and Ni2 is less sure than the known error says. In our repeats of gradients over 0.3 × 10²¹ V/m² that passed our other checks, our DFT code's and VASP's sizes differed by over a quarter at 17 of 48 sites of Ni and 12 of 44 of Ir, against 4% of all others.", "At La, Ni1 and Ni2, a coarser mesh of k-points may change the gradient by up to a quarter, or by 0.04 × 10²¹ V/m² where it is small."]}, "run_times": {"this_property": ["Our DFT code, r²SCAN single point with electric field gradients (8 atoms, 3,072 k-points): 19 s on 16 vCPUs (AMD EPYC).", "Our DFT code, r²SCAN single point with electric field gradients (8 atoms, 1,440 k-points): 31 s on 4 vCPUs (AMD EPYC).", "Our DFT code, r²SCAN single point (8 atoms, 648 k-points): 22 s on 4 vCPUs (AMD EPYC).", "Together these used 8.6 vCPU-minutes."]}}